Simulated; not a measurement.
{"film": "Mo", "face": "Mo(321)", "precursor": "MoO2(acac)2", "co_reactants": ["Al(CH3)3"], "abbreviations": {"Hacac": "acetylacetone (enol), C5H8O2", "acac": "acetylacetonate, C5H7O2"}, "about": "A calculated cycle of thermal atomic layer deposition (ALD), in growth on one face of the film itself, so it says nothing of nucleation on another material. Its values are calculated, and use a measurement only where they say so. The precursor and the process may never have been tried, and volatility wasn't calculated. * marks an adsorbed species, (g) a gas and (s) a solid. Formulas show which atoms are joined, and no multiple bonds.", "caveat": "In rev-vdW-DF2's tests of this slab with Cl, CO and an adatom, a finer k-mesh than the energies' moved an energy of adsorption by up to 0.02 eV (0.9%), a wider cell (where the site was the same) by 0.010 eV (0.5%), and more held layers by 0.007 eV (0.4%), where the percentages are of those energies' mean size.", "series": ["Thermal ALD on Mo(321) with Al(CH3)3, in which the metal's precursor changes", "Thermal ALD on Mo(321) from MoO2(acac)2, in which the co-reactant changes", "Thermal ALD from MoO2(acac)2 and Al(CH3)3, in which the film or its face changes"], "conditions": "MoO2(acac)2 at 10 Pa for 2 s, then Al(CH3)3 at 100 Pa for 10 s, each followed by 5 s in vacuum. Single Al(CH3)3 units are in equilibrium with larger molecules, which are taken to land as such units with no barrier.", "method": {"slab": "The slab was cut from the crystal at rev-vdW-DF2's lattice (a = 3.149 Å), and is 8.2 Å thick, with its lowest 45% of atoms held. It has narrow (110) terraces, between close-packed steps.", "dft": "Plane-wave PAW DFT in our DFT code. Each adsorbed fragment and each step was calculated alone on a slab about 11 to 14 Å wide. Learned potentials proposed poses and paths, and rev-vdW-DF2 gave the structures and the adsorbates' harmonic vibrations. r²SCAN+rVV10, optB88-vdW and RPBE are single points on those. optB88-vdW is close kin to rev-vdW-DF2, so their agreement shows little. RPBE has no dispersion, and can leave a molecule unbound on those structures, which acts as a false barrier to its landing, so its kinetics means little for bulky precursors.", "network": "The steps were listed by rule: the loss of each ligand, the scissions of small fragments, chosen transfers of H and of ligands, and the ways to volatile products. A step outside that list may be faster. A metal complex or silane that any of our cycles doses is taken only in the pose in which it lands, even where a step makes it on the face. Some have a form that is lower by 0.2 to about 2 eV, so such a step can be far too slow. A larger ligand breaks down only by the one or two routes that a rough search with the learned potential PET-MAD found easiest, and takes H in one order. That choice matters: for one Ru precursor, adding other cycles' carbon fragments cut the growth 7 to 600 times, and the precursor's own deposition thousands of times. The co-reactant by itself runs on all this cycle's steps, which depend on the precursor's ligands, so its own deposit, and whether growth counts as self-limited, can differ greatly between cycles on one face.", "rates": "Harmonic transition-state theory, on the adsorbates' own modes less a saddle's lowest, with those under 50 cm⁻¹ raised to that, and ideal gases with their full entropy. There's no tunnelling, and equivalent paths count once. Diffusion and a molecule's landing in its adsorbed state are assumed to have no barrier. An atom joins or leaves a solid, with no barrier, as a bare adatom. On a flat face a lone one usually lies well above the solid, so the last ligand may leave more easily at a real step or island. A metal atom can also do so with one of the face's O, as at a kink, and in a further run with one halogen. Either can give etching, which may or may not be real. Where DFT's layers of a compound film's own elements, or of Al or Zn, gather into islands, atoms also pass straight between those and the solids, which can speed etching as well as growth, though a step's values are a lone adatom's. Other atoms first have to leave theirs.", "simulation": "Our own mean-field rate equations, with 15 sites a nm² and nothing fitted to measurements, ran from the clean face for up to 100 cycles. Residues can go on building up for thousands, so even a growth that isn't marked as still changing may later fall, or stop. By-products never return, one with a metal, Si or B but no C or H leaves no faster than its vapour pressure in that functional allows (where it isn't also a reactant, and the calculated solids and 100 Pa of O2 can make it up; RPBE's is often many powers of ten above the others', and can give false etching), and the face keeps its structure. In a cycle, residues stay on top and block the face, and a solid that their chemical potentials favour is only noted. The precursor was also run by itself, on the steps that all its cycles on this face share, and once more with its metal's carbides, nitrides, oxides and phosphides free to grow and one atomic layer of the film within reach. Any carbon of its own can also become graphite, with no barrier, in a third such run, and in no other. In those three its own O, and its N except on a nitride, are crowded as its other fragments are. No other solid has a surface of its own, so the model can miss the growth of an oxide that ends a real window. The cycles ended sooner only where they repeated exactly, or were very slow to integrate. Any others are marked as still changing if their deposit varied by over 5% plus 0.005 atoms a nm² in the last 30, unless they swing. A swing's mean can depend on the time steps. Bare foreign adatoms that are under 1e-20 a site name no solid, unless the face also holds islands of them, or bare carbon chains.", "crowding": "A fragment's binding weakens as in DFT's layers of it, or of one with the same two or more atoms other than H, and steeply beyond the densest, which a small cell can make too sharp for a large ligand. Any other, and NH3, is raised by the layer's spreading pressure times its van der Waals footprint, and if it's volatile by at most its binding. Any attraction in DFT's layers is left out, unless single atoms gather into islands. A gas with a calculated vapour pressure counts as volatile above 1e-4 Pa, a sharp switch that can itself start or stop the growth. Only this cycle's own layers lend their curves, so another cycle on this face may crowd the same fragment differently. A molecule that may lie on top of the layer takes almost no room, so one that evaporates slowly can pile up past a layer. A metal complex's saddle is raised as its reactants are, and any other by the mean of its two sides. There are no hydrogen bonds between unlike species, so NH3 and H2O are hindered too much. In 5678 of our rev-vdW-DF2 calculations of a fragment or a saddle in a layer of another, made after this rule was chosen, the mean rise was 0.52 eV, and 0.80 eV by this rule, whose mean error was 0.50 eV (77% of the rises' mean size). 40% of those layers were of O, CO, Cl or F, and 75% on pure metals. A full layer can jam, since a step's products need their whole size in it, which can give a false lack of growth. Growth can be very sensitive to those sizes: making one residue 7% smaller cut one cycle's a hundredfold, and giving fragments that differ only in H their own sizes, in place of one, moved some onsets by over 200 K, in several functionals alike. The model also assumes that H crowds only H, that bare metal atoms crowd only each other, that a co-reactant's own O, N, halogen, Si, B, Al or Zn species crowd only each other (but for O beside a halide or oxide precursor), and that all the rest crowd each other. In DFT's layers those groups do crowd each other. The assumption stands in for a real layer's defects and for reactions on top of it, so the groups' amounts can add up to more than a real face holds. One further run has a single group. Where a layer was calculated in two cells, and its lone fragment binds more strongly in the wider one than in the narrower, that gain is left out, as is any smaller repulsion."}, "checks_against_measurements": ["This model missed our pass mark against published processes (70% of each outcome right, and temperatures within 50 K, better than guessing their median and 75% in order). So did an earlier version, whose cases guided its changes. It ran at its own doses, on flat faces, and is fitted to no case, but wasn't built blind to any. Growth counted, self-limited or not, at any temperature that the paper tried, unless one foreign solid stayed favoured. The figures are rev-vdW-DF2's. Its new cases are too few for a pass. Of 6 processes that grew the metal, it grew it in 3, but all of those are just old cases with one more dose. In 6 that grew an oxide or a nitride, it grew no metal, but nothing else either. For 7 precursors, its temperatures of decomposition were a mean 219 K from the published ones (42% of the absolute temperature; +162 K with its sign), or 120 K (23%; +40 K) if their carbon can become graphite, against 85 K for guessing their median. Many of the published ones are only upper bounds, and one is disputed. On the old cases, which are no test of the changes, it grew the metal in 19 of the 24 that did (RPBE in 4, and rev-vdW-DF2 in 2 if every adsorbate crowds every other), and wrongly in 3 of the 11 that didn't. It was off by 78 K (16%; +58 K) in 18 lowest reported temperatures of growth, against 47 K for guessing, and by 267 K (50%; +255 K) in 8 of decomposition, or 126 K (24%; +37 K) with graphite, against 86 K. Temperatures outside 50 to 650 °C count as those ends, and without graphite 9 of the 15 precursors didn't decompose below 650 °C. Most of the processes that grew the metal burn the ligands of Ru, Rh or Ir, and none confirms the model's growth from a chloride, or of a silicide or an aluminide.", "Against the tabulated enthalpies of 26 whole reactions of 12 precursors (halides, carbonyls and RuO₄), for each molecule of precursor, the mean absolute error was 1.57 eV (47% of the mean size) in rev-vdW-DF2, 1.59 (47%) in r²SCAN+rVV10, 1.94 (57%) in optB88-vdW and 1.76 (52%) in RPBE. Every one was too far uphill in every method, so the methods' spread doesn't show this error. VASP repeated three of them in all but RPBE, and was a further 0.05 to 0.36 eV uphill (2% to 13% of the error). In rev-vdW-DF2, 93 differences between them of over 0.3 eV (5.1 on average) were 15% off, and 95% had the right sign. So rev-vdW-DF2 missed our pass mark (0.5 eV and 15%). For 3 that burn two precursors' ligands, the mean absolute error was 5.53 eV (8.9% of the mean size) in rev-vdW-DF2, 4.46 (7.1%) in r²SCAN+rVV10, 5.67 (9.1%) in optB88-vdW and 4.88 (7.8%) in RPBE. So rev-vdW-DF2 missed our pass mark (the same).", "Against 15 barriers of small molecules on Ru, Rh, Ir and NiAl, derived from measurements (three are those of functionals that match molecular beams, one of them RPBE), the mean absolute error was 0.41 eV (46% of the mean size) in rev-vdW-DF2, 0.50 (55%) in r²SCAN+rVV10, 0.35 (39%) in optB88-vdW and 0.16 (18%) in RPBE. On average rev-vdW-DF2 put the 7 from the gas 0.56 eV (77%) too low, the 5 splittings on the surface 0.29 eV (31%) too low and the 3 recombinations 0.28 eV (22%) too high. In rev-vdW-DF2, 29 differences between them of over 0.2 eV (0.87 on average) were 58% off, and 86% had the right sign. So rev-vdW-DF2 missed our pass mark (0.2 eV and 25%, with differences under 50% off and 85% right in sign). RPBE met it. Trends between faces are barely tested. No measured case had a halogen, a precursor or a large ligand, or was on Mo or a silicide.", "Against 9 binding energies of H, O and small molecules on Ru, Rh and Ir, derived from measurements, the mean absolute error was 0.33 eV (29% of the mean size) in rev-vdW-DF2, 0.49 (43%) in r²SCAN+rVV10, 0.33 (29%) in optB88-vdW and 0.29 (25%) in RPBE. In rev-vdW-DF2, all of them were too strong. RPBE's error is mostly that of NH₃ and two alkanes, which it binds too weakly or not at all. In rev-vdW-DF2, 7 differences between them of over 0.2 eV (0.61 on average) were 25% off, and 100% had the right sign. So rev-vdW-DF2 missed our pass mark (0.2 eV and 25%, with differences under 50% off and 85% right in sign). Trends between faces are barely tested. No measured case had a halogen, a precursor or a large ligand, or was on Mo or a compound."], "this_network": {"fragments": 100, "steps": {"with a saddle": 180, "with no saddle on their lowest proposed path": 6, "with an estimated top": 5}, "layers": 13}, "how_steps_are_given": "Each functional's list is the reaction energy and the barrier (electronic, in eV), and log10 of the rate constant per second at 200, 300 and 400 °C. All are for the bare face, and count from reactants that lie apart, so crowding changes them. A rate is the constant times each reactant's coverage, and a landing's is for one site at its dose's pressure. The bonds and the prefactor are rev-vdW-DF2's, and the prefactor goes with the electronic barrier at 300 °C. The lists of fastest steps rank only scissions, chosen transfers and desorption, and not additions or most other reverse steps, which may be faster.", "cycle": {"simulation": "rev-vdW-DF2's at 400 °C", "outcome": "no growth of Mo, with solid C favoured", "route": "A closed route for one unit of film, which doesn't run at any useful rate. It's pieced together from the commonest steps in any of that simulation's cycles, with a preference for taking up a co-reactant and for ordinary by-products.", "net": {"reaction": "MoO2(acac)2(g) + 25/22 Al(CH3)3(g) → Mo(s) + 25/22 Al(acac)(CH3)2(g) + 8/11 Hacac(g) + 20/11 HCHO(g) + 5/22 O2(g)", "electronic energy, and free energy at 200, 300 and 400 °C with each gas at 1 bar, in eV": {"rev-vdW-DF2": [1.96, 0.65, 0.41, 0.16], "r²SCAN+rVV10": [2.11, 0.8, 0.55, 0.31], "optB88-vdW": [2.19, 0.88, 0.64, 0.39], "RPBE": [1.75, 0.2, -0.04]}, "by_other_methods": {"about": "Enthalpy at 298 K, partly from measurement. The gases and the solid's free atoms are in each method, in Gaussians, with rev-vdW-DF2's vibrations. The atoms condense by their elements' measured enthalpies of sublimation (CRC Handbook, 2000), and a compound forms from its elements in rev-vdW-DF2. It has no spin–orbit coupling, whose lowering of a heavy atom would put deposition further downhill. No rate or simulation uses it. Against the tabulated enthalpies of 12 reductions of gaseous halides and oxides by H₂, the mean absolute error was 0.46 eV (20% of the mean size) in ωB97M-V, 0.55 (23%) in ωB97M(2) and 0.35 (15%) in CCSD(T). So ωB97M-V missed our pass mark (0.5 eV and 15%). On the 26 reactions by which the slabs' methods were checked, the mean absolute error was 0.72 eV (21% of the mean size) in ωB97M-V, 0.85 (25%) in ωB97M(2) and 0.32 (9.4%) in CCSD(T). On the 3 that burn ligands, the mean absolute error was 1.68 eV (2.7% of the mean size) in ωB97M-V, 1.68 (2.7%) in ωB97M(2) and 0.32 (2.1%) in CCSD(T) (on the 1 that gave a value). No scored case had Rh or Ir.", "enthalpy_at_25_°C_eV": {"CCSD(T)": 0.89, "ωB97M-V": 0.31, "ωB97M(2)": 1.33}}}, "doses": [{"dose": "MoO2(acac)2", "sum": "MoO2(acac)2(g) + 25/11 Al(CH3)* → Mo(s) + 25/22 Al(acac)(CH3)2(g) + 25/22 AlO* + 8/11 Hacac(g) + 5/22 CHCC* + 5/22 O2(g) + 15/22 O*", "steps": [{"step": "MoO2(acac)2(g) → MoO2(acac)2*", "rev-vdW-DF2": [-7.17, 0.0, 3.7, 3.6, 3.6], "r²SCAN+rVV10": [-8.0, 0.0, 3.7, 3.6, 3.6], "optB88-vdW": [-6.97, 0.0, 3.7, 3.6, 3.6], "RPBE": [-3.54, 0.0, 3.7, 3.6, 3.6]}, {"step": "MoO2(acac)2* → MoO2(acac)* + acac*", "note": "Its lowest proposed path had no saddle. Any further barrier is the height of a pose on that path over the lowest one.", "rev-vdW-DF2": [-1.91, 7.7, 8.7, 9.4], "r²SCAN+rVV10": [-2.15, 0.55, 6.6, 7.8, 8.7], "optB88-vdW": [-1.71, 0.23, 10.0, 10.6, 11.1], "RPBE": [-1.48, 0.0, 13.0, 13.1, 13.1], "log10_prefactor": 12.6}, {"step": "MoO2(acac)* → MoO(acac)* + O*", "rev-vdW-DF2": [-0.87, 0.28, 9.9, 10.5, 10.8], "r²SCAN+rVV10": [-0.92, 0.32, 9.6, 10.2, 10.6], "optB88-vdW": [-0.94, 0.25, 10.2, 10.7, 11.0], "RPBE": [-0.99, 0.11, 11.8, 12.0, 12.1], "bonds_at_the_saddle": "Mo–O 2.62 Å", "log10_prefactor": 13.0}, {"step": "MoO(acac)* → MoO* + acac*", "rev-vdW-DF2": [0.17, 0.67, 6.0, 7.3, 8.2], "r²SCAN+rVV10": [0.23, 0.77, 4.9, 6.4, 7.4], "optB88-vdW": [0.18, 0.54, 7.3, 8.4, 9.2], "RPBE": [-0.06, 0.21, 10.9, 11.4, 11.7], "bonds_at_the_saddle": "Mo–C 3.02 Å", "log10_prefactor": 13.2}, {"step": "acac* → CH3C(O)CHC(CH2)O* + H*", "times": "3/22", "rev-vdW-DF2": [-0.64, 0.38, 10.0, 10.5, 10.9], "r²SCAN+rVV10": [-0.77, 0.36, 10.1, 10.6, 11.0], "optB88-vdW": [-0.58, 0.42, 9.6, 10.2, 10.6], "RPBE": [-0.47, 0.53, 8.4, 9.2, 9.8], "bonds_at_the_saddle": "C–H 1.46 Å", "log10_prefactor": 13.8}, {"step": "CH3C(O)CHC(CH2)O* → CH2C(O)CHC(CH2)O* + H*", "times": "3/22", "rev-vdW-DF2": [-0.37, 0.55, 7.9, 8.8, 9.3], "r²SCAN+rVV10": [0.56, 7.8, 8.6, 9.2], "optB88-vdW": [-0.36, 0.6, 7.4, 8.3, 9.0], "RPBE": [-0.2, 0.75, 5.7, 6.9, 7.8], "bonds_at_the_saddle": "C–H 1.46 Å", "log10_prefactor": 13.6}, {"step": "CH2C(O)CHC(CH2)O* → CH2C(O)CHC(CH)O* + H*", "times": "3/22", "rev-vdW-DF2": [-0.73, 0.47, 9.5, 10.0, 10.5], "r²SCAN+rVV10": [-0.85, 0.46, 9.6, 10.2, 10.6], "optB88-vdW": [-0.66, 0.58, 8.3, 9.1, 9.6], "RPBE": [-0.54, 0.72, 6.8, 7.8, 8.6], "bonds_at_the_saddle": "C–H 1.56 Å", "log10_prefactor": 14.2}, {"step": "CH2C(O)CHC(CH)O* → CH2C(O)CHC(C)O* + H*", "times": "3/22", "rev-vdW-DF2": [-0.62, 0.3, 10.9, 11.4, 11.7], "r²SCAN+rVV10": [-0.69, 0.31, 10.8, 11.2, 11.5], "optB88-vdW": [-0.65, 0.33, 10.5, 11.0, 11.4], "RPBE": [-0.66, 0.32, 10.7, 11.2, 11.5], "bonds_at_the_saddle": "C–H 1.50 Å", "log10_prefactor": 14.0}, {"step": "CH2C(O)CHC(C)O* → CH2C(O)CC(C)O* + H*", "times": "3/22", "rev-vdW-DF2": [-0.05, 1.07, 3.6, 5.3, 6.5], "r²SCAN+rVV10": [-0.11, 1.12, 3.1, 4.9, 6.1], "optB88-vdW": [0.12, 1.28, 1.3, 3.4, 4.9], "RPBE": [0.12, 1.29, 1.2, 3.3, 4.8], "bonds_at_the_saddle": "C–H 1.61 Å", "log10_prefactor": 14.7}, {"step": "CH2C(O)CC(C)O* → CHC(O)CC(C)O* + H*", "times": "3/22", "rev-vdW-DF2": [-0.58, 0.39, 10.1, 10.7, 11.0], "r²SCAN+rVV10": [-0.66, 0.4, 10.0, 10.6, 11.0], "optB88-vdW": [-0.6, 0.44, 9.6, 10.2, 10.7], "RPBE": [-0.62, 0.4, 10.0, 10.5, 10.9], "bonds_at_the_saddle": "C–H 1.54 Å", "log10_prefactor": 14.1}, {"step": "CHC(O)CC(C)O* → CC(O)CC(C)O* + H*", "times": "3/22", "rev-vdW-DF2": [0.08, 0.91, 5.1, 6.5, 7.5], "r²SCAN+rVV10": [0.01, 0.92, 5.0, 6.4, 7.5], "optB88-vdW": [0.08, 1.01, 4.1, 5.7, 6.8], "RPBE": [0.03, 0.98, 4.4, 6.0, 7.1], "bonds_at_the_saddle": "C–H 1.64 Å", "log10_prefactor": 14.6}, {"step": "acac* + H* → Hacac*", "times": "8/11", "rev-vdW-DF2": [1.27, 1.77, -5.1, -1.8, 0.5], "r²SCAN+rVV10": [1.37, 1.94, -6.9, -3.3, -0.8], "optB88-vdW": [1.23, 1.78, -5.2, -1.9, 0.4], "RPBE": [1.01, 1.6, -3.4, -0.4, 1.7], "bonds_at_the_saddle": "O–H 1.32 Å", "log10_prefactor": 13.7}, {"step": "Hacac* → Hacac(g)", "times": "8/11", "rev-vdW-DF2": [2.89, 2.89, -11.5, -6.3, -2.6], "r²SCAN+rVV10": [3.33, 3.33, -16.2, -10.1, -5.9], "optB88-vdW": [2.92, 2.92, -11.8, -6.5, -2.8], "RPBE": [1.4, 1.4, 4.3, 6.8, 8.5], "log10_prefactor": 19.2}, {"step": "CC(O)CC(C)O* → CC(C)O* + CCO*", "times": "3/22", "rev-vdW-DF2": [-0.15, 1.2, 1.5, 3.7, 5.2], "r²SCAN+rVV10": [-0.18, 1.2, 1.6, 3.7, 5.2], "optB88-vdW": [-0.11, 1.28, 0.7, 2.9, 4.5], "RPBE": [-0.25, 1.19, 1.7, 3.8, 5.3], "bonds_at_the_saddle": "C–C 2.17 Å", "log10_prefactor": 14.2}, {"step": "CC(C)O* → CCO* + C*", "times": "3/22", "rev-vdW-DF2": [-0.25, 1.03, 3.2, 5.0, 6.3], "r²SCAN+rVV10": [-0.33, 1.06, 2.8, 4.7, 6.1], "optB88-vdW": [-0.31, 1.03, 3.2, 5.0, 6.3], "RPBE": [-0.34, 0.98, 3.7, 5.5, 6.7], "bonds_at_the_saddle": "C–C 2.15 Å", "log10_prefactor": 14.1}, {"step": "CCO* → C2* + O*", "times": "3/11", "rev-vdW-DF2": [-1.62, 0.27, 10.2, 10.7, 11.1], "r²SCAN+rVV10": [-1.78, 0.3, 10.0, 10.5, 10.9], "optB88-vdW": [-1.64, 0.26, 10.4, 10.8, 11.1], "RPBE": [-1.56, 0.29, 10.0, 10.5, 10.9], "bonds_at_the_saddle": "C–O 1.71 Å", "log10_prefactor": 13.1}, {"step": "Al(CH3)* → Al* + CH3*", "times": "25/22", "rev-vdW-DF2": [-0.48, 0.11, 11.6, 11.8, 11.9], "r²SCAN+rVV10": [-0.5, 0.14, 11.3, 11.5, 11.7], "optB88-vdW": [-0.46, 0.16, 11.1, 11.4, 11.6], "RPBE": [-0.43, 0.2, 10.7, 11.0, 11.2], "bonds_at_the_saddle": "Al–C 2.61 Å", "log10_prefactor": 12.8}, {"step": "Al(CH3)* + CH3* → Al(CH3)2*", "times": "25/22", "rev-vdW-DF2": [0.67, 0.72, 6.1, 7.5, 8.5], "r²SCAN+rVV10": [0.79, 0.85, 4.7, 6.4, 7.5], "optB88-vdW": [0.62, 0.66, 6.8, 8.1, 9.0], "RPBE": [0.58, 0.58, 7.5, 8.8, 9.6], "bonds_at_the_saddle": "Al–C 2.77 Å", "log10_prefactor": 13.8}, {"step": "Al(CH3)2* + acac* → Al(acac)(CH3)2*", "times": "25/22", "rev-vdW-DF2": [0.03, 0.07, 10.7, 10.9, 11.1], "r²SCAN+rVV10": [0.0, 0.06, 10.9, 11.0, 11.2], "optB88-vdW": [-0.08, 0.0, 11.6, 11.6, 11.7], "RPBE": [-0.01, 0.0, 11.6, 11.6, 11.7], "bonds_at_the_saddle": "Al–O 2.44 Å", "log10_prefactor": 11.5}, {"step": "Al(acac)(CH3)2* → Al(acac)(CH3)2(g)", "times": "25/22", "rev-vdW-DF2": [3.59, 3.59, -18.0, -11.3, -6.7], "r²SCAN+rVV10": [4.12, 4.12, -23.6, -16.0, -10.6], "optB88-vdW": [3.46, 3.46, -16.6, -10.2, -5.7], "RPBE": [1.46, 1.46, 4.8, 7.4, 9.3], "log10_prefactor": 20.2}, {"step": "C2* → 2 C*", "times": "1/22", "rev-vdW-DF2": [0.3, 1.63, -3.6, -0.7, 1.4], "r²SCAN+rVV10": [0.34, 1.74, -4.8, -1.6, 0.6], "optB88-vdW": [0.32, 1.66, -3.9, -0.9, 1.2], "RPBE": [0.36, 1.64, -3.7, -0.7, 1.4], "bonds_at_the_saddle": "C–C 1.97 Å", "log10_prefactor": 13.6}, {"step": "MoO* → Mo(s) + O*, as at a kink, with no saddle by assumption", "reaction_energy_eV": {"rev-vdW-DF2": -0.34, "r²SCAN+rVV10": -0.37, "optB88-vdW": -0.3, "RPBE": -0.28}}, {"step": "Al* + O* → AlO*", "times": "25/22", "rev-vdW-DF2": [-0.14, 0.61, 6.4, 7.5, 8.3], "r²SCAN+rVV10": [-0.14, 0.71, 5.3, 6.6, 7.6], "optB88-vdW": [-0.18, 0.62, 6.3, 7.4, 8.3], "RPBE": [-0.18, 0.69, 5.5, 6.8, 7.7], "bonds_at_the_saddle": "Al–O 2.44 Å", "log10_prefactor": 12.9}, {"step": "C* + H* → CH*", "times": "5/22", "rev-vdW-DF2": [0.18, 0.94, 3.4, 5.2, 6.4], "r²SCAN+rVV10": [0.26, 1.04, 2.5, 4.4, 5.7], "optB88-vdW": [0.19, 0.99, 3.0, 4.8, 6.1], "RPBE": [0.2, 0.96, 3.2, 5.0, 6.2], "bonds_at_the_saddle": "C–H 1.55 Å", "log10_prefactor": 13.5}, {"step": "C2* + CH* → CHCC*", "times": "5/22", "rev-vdW-DF2": [0.21, 0.97, 2.1, 3.9, 5.2], "r²SCAN+rVV10": [0.28, 1.08, 0.9, 2.9, 4.3], "optB88-vdW": [0.16, 1.06, 1.2, 3.1, 4.5], "RPBE": [0.09, 1.05, 1.3, 3.2, 4.6], "bonds_at_the_saddle": "C–C 1.89 Å", "log10_prefactor": 12.4}, {"step": "2 O* → O2*, with no saddle by assumption", "times": "5/22", "note": "Many starts of O2* fell apart as they relaxed on the learned potential PET-MAD, so the simulation lets it split and rejoin with no saddle, beside any path that has one. DFT didn't test that.", "reaction_energy_eV": {"rev-vdW-DF2": 4.68, "r²SCAN+rVV10": 4.94, "optB88-vdW": 4.68, "RPBE": 4.44}}, {"step": "O2* → O2(g)", "times": "5/22", "rev-vdW-DF2": [3.82, 3.82, -23.7, -16.7, -11.8], "r²SCAN+rVV10": [3.92, 3.92, -24.7, -17.6, -12.6], "optB88-vdW": [3.86, 3.86, -24.1, -17.1, -12.1], "RPBE": [3.13, 3.13, -16.4, -10.7, -6.7], "log10_prefactor": 16.9}]}, {"dose": "Al(CH3)3", "sum": "25/22 Al(CH3)3(g) + 25/22 AlO* + 5/22 CHCC* + 15/22 O* → 25/11 Al(CH3)* + 20/11 HCHO(g)", "steps": [{"step": "Al(CH3)3(g) → Al(CH3)3*", "times": "25/22", "rev-vdW-DF2": [-2.46, 0.0, 5.0, 4.9, 4.9], "r²SCAN+rVV10": [-2.84, 0.0, 5.0, 4.9, 4.9], "optB88-vdW": [-2.37, 0.0, 5.0, 4.9, 4.9], "RPBE": [-1.29, 0.0, 5.0, 4.9, 4.9]}, {"step": "Al(CH3)3* → Al(CH3)2* + CH3*", "times": "25/22", "note": "Its lowest proposed path had no saddle. Any further barrier is the height of a pose on that path over the lowest one.", "rev-vdW-DF2": [-0.74, 0.01, 12.8, 12.8, 12.9], "r²SCAN+rVV10": [-0.79, 0.0, 13.0, 13.1, 13.1], "optB88-vdW": [-0.7, 0.04, 12.4, 12.6, 12.6], "RPBE": [-0.83, 0.11, 11.7, 12.0, 12.1], "log10_prefactor": 12.9}, {"step": "Al(CH3)2* → Al(CH3)* + CH3*", "times": "25/22", "rev-vdW-DF2": [-0.67, 0.05, 12.5, 12.6, 12.7], "r²SCAN+rVV10": [-0.79, 0.06, 12.4, 12.5, 12.6], "optB88-vdW": [-0.62, 0.03, 12.7, 12.7, 12.8], "RPBE": [-0.58, 0.0, 13.0, 13.1, 13.1], "bonds_at_the_saddle": "Al–C 2.77 Å", "log10_prefactor": 13.1}, {"step": "CHCC* → C2* + CH*", "times": "5/22", "rev-vdW-DF2": [-0.21, 0.76, 5.5, 6.8, 7.7], "r²SCAN+rVV10": [-0.28, 0.8, 5.0, 6.4, 7.4], "optB88-vdW": [-0.16, 0.9, 4.0, 5.5, 6.6], "RPBE": [-0.09, 0.95, 3.4, 5.0, 6.2], "bonds_at_the_saddle": "C–C 1.89 Å", "log10_prefactor": 13.4}, {"step": "AlO* → Al* + O*", "times": "25/22", "rev-vdW-DF2": [0.14, 0.75, 4.9, 6.3, 7.3], "r²SCAN+rVV10": [0.14, 0.85, 3.9, 5.5, 6.6], "optB88-vdW": [0.18, 0.8, 4.4, 5.9, 7.0], "RPBE": [0.18, 0.87, 3.6, 5.3, 6.4], "bonds_at_the_saddle": "Al–O 2.44 Å", "log10_prefactor": 13.0}, {"step": "C2* → 2 C*", "times": "5/22", "values": "as above"}, {"step": "Al* + CH3* → Al(CH3)*", "times": "25/22", "rev-vdW-DF2": [0.48, 0.59, 6.3, 7.4, 8.2], "r²SCAN+rVV10": [0.5, 0.64, 5.8, 7.0, 7.8], "optB88-vdW": [0.46, 0.62, 6.0, 7.2, 8.0], "RPBE": [0.43, 0.63, 5.9, 7.1, 7.9], "bonds_at_the_saddle": "Al–C 2.61 Å", "log10_prefactor": 12.6}, {"step": "CH3* → CH2* + H*", "times": "25/22", "rev-vdW-DF2": [-0.08, 0.7, 6.5, 7.5, 8.3], "r²SCAN+rVV10": [-0.16, 0.75, 6.0, 7.1, 8.0], "optB88-vdW": [-0.02, 0.82, 5.3, 6.5, 7.5], "RPBE": [0.04, 0.94, 4.0, 5.5, 6.5], "bonds_at_the_saddle": "C–H 1.53 Å", "log10_prefactor": 13.7}, {"step": "C* + H* → CH*", "times": "5/11", "values": "as above"}, {"step": "CH* + H* → CH2*", "times": "15/22", "rev-vdW-DF2": [0.69, 1.02, 2.3, 4.2, 5.5], "r²SCAN+rVV10": [0.7, 1.11, 1.3, 3.4, 4.8], "optB88-vdW": [0.67, 1.08, 1.6, 3.6, 5.0], "RPBE": [0.59, 1.07, 1.8, 3.8, 5.1], "bonds_at_the_saddle": "C–H 1.46 Å", "log10_prefactor": 13.1}, {"step": "CH2* + O* → HCHO*", "times": "20/11", "rev-vdW-DF2": [1.31, 1.53, -4.1, -1.2, 0.9], "r²SCAN+rVV10": [1.45, 1.71, -5.9, -2.7, -0.4], "optB88-vdW": [1.3, 1.55, -4.2, -1.3, 0.8], "RPBE": [1.28, 1.72, -6.1, -2.8, -0.5], "bonds_at_the_saddle": "C–O 1.71 Å", "log10_prefactor": 12.3}, {"step": "HCHO* → HCHO(g)", "times": "20/11", "rev-vdW-DF2": [2.52, 2.52, -9.2, -4.6, -1.4], "r²SCAN+rVV10": [2.84, 2.84, -12.5, -7.4, -3.8], "optB88-vdW": [2.46, 2.46, -8.5, -4.0, -0.9], "RPBE": [1.75, 1.75, -1.0, 2.2, 4.4], "log10_prefactor": 17.6}]}]}, "competing_reactions": {"fastest_steps_of_each_reactant_and_ligand": {"MoO2(acac)2*": [{"step": "MoO2(acac)2* → MoO(acac)2* + O*", "rev-vdW-DF2": [-1.41, 0.14, 10.9, 11.1, 11.3], "r²SCAN+rVV10": [-1.65, 0.14, 10.8, 11.1, 11.3], "optB88-vdW": [-1.26, 0.15, 10.8, 11.0, 11.2], "RPBE": [-0.81, 0.15, 10.7, 11.0, 11.2], "bonds_at_the_saddle": "Mo–O 3.33 Å", "log10_prefactor": 12.3}, {"step": "MoO2(acac)2* → MoO2(acac)* + acac*", "values": "as above"}, {"step": "MoO2(acac)2* → MoO2(CH3C(O)CHC(CH2)O)(acac)* + H*", "rev-vdW-DF2": [-1.48, 0.59, 7.7, 8.6, 9.3], "r²SCAN+rVV10": [-1.71, 0.5, 8.6, 9.4, 9.9], "optB88-vdW": [-1.28, 0.62, 7.3, 8.3, 9.1], "RPBE": [-0.7, 0.42, 9.5, 10.1, 10.6], "bonds_at_the_saddle": "C–H 1.40 Å", "log10_prefactor": 13.8}, {"step": "MoO2(acac)2* → MoO2(acac)2(g)", "rev-vdW-DF2": [7.17, 7.17, -55.4, -41.9, -32.5], "r²SCAN+rVV10": [8.0, 8.0, -64.3, -49.3, -38.8], "optB88-vdW": [6.97, 6.97, -53.3, -40.2, -31.0], "RPBE": [3.54, 3.54, -16.8, -10.0, -5.3], "log10_prefactor": 21.1}], "Al(CH3)3*": [{"step": "Al(CH3)3* → Al(CH3)2* + CH3*", "values": "as above"}, {"step": "Al(CH3)3* → Al(CH3)3(g)", "rev-vdW-DF2": [2.46, 2.46, -7.7, -3.2, -0.1], "r²SCAN+rVV10": [2.84, 2.84, -11.7, -6.5, -2.9], "optB88-vdW": [2.37, 2.37, -6.7, -2.4, 0.6], "RPBE": [1.29, 1.29, 4.8, 7.1, 8.7], "log10_prefactor": 18.4}], "acac*": [{"step": "acac* → CH3C(O)CHC(CH2)O* + H*", "values": "as above"}, {"step": "acac* + O* → CH3C(O)CHC(CH2)O* + OH*", "rev-vdW-DF2": [0.14, 1.26, 0.3, 2.5, 4.1], "r²SCAN+rVV10": [0.08, 1.33, -0.5, 1.9, 3.6], "optB88-vdW": [0.2, 1.14, 1.6, 3.6, 5.0], "RPBE": [0.19, 1.04, 2.6, 4.4, 5.7], "bonds_at_the_saddle": "C–H 1.46 Å, H–O 1.19 Å", "log10_prefactor": 13.6}], "CH3*": [{"step": "CH3* → CH2* + H*", "values": "as above"}, {"step": "CH3* + O* → CH2* + OH*", "rev-vdW-DF2": [0.7, 1.42, -1.2, 1.2, 3.0], "r²SCAN+rVV10": [0.69, 1.5, -2.1, 0.5, 2.3], "optB88-vdW": [0.76, 1.46, -1.7, 0.9, 2.6], "RPBE": [0.71, 1.33, -0.3, 2.0, 3.6], "bonds_at_the_saddle": "C–H 1.62 Å, H–O 1.19 Å", "log10_prefactor": 13.7}, {"step": "CH3* → CH3(g)", "rev-vdW-DF2": [2.82, 2.82, -12.9, -7.9, -4.4], "r²SCAN+rVV10": [2.82, 2.82, -13.0, -8.0, -4.4], "optB88-vdW": [2.76, 2.76, -12.3, -7.4, -3.9], "RPBE": [2.34, 2.34, -7.9, -3.7, -0.8], "log10_prefactor": 16.9}]}, "the_precursor_alone": {"about": "One dose and purge of the precursor on the clean face at 400 °C, in rev-vdW-DF2's simulation.", "gases_given_off_less_taken_up_per_nm2": {"H2(g)": 15, "CO(g)": 12, "MoO2(acac)2(g)": -2.1}, "left_on_each_nm2": {"C*": 5.3, "C2*": 1.9}, "one_of_its_routes": "MoO2(acac)2(g) → Mo(s) + 6 CO(g) + 7 H2(g) + 4 C*", "steps": [{"step": "MoO2(acac)2(g) → MoO2(acac)2*", "values": "as above"}, {"step": "MoO2(acac)2* → MoO2(acac)* + acac*", "values": "as above"}, {"step": "MoO2(acac)* → MoO(acac)* + O*", "values": "as above"}, {"step": "MoO(acac)* → MoO* + acac*", "values": "as above"}, {"step": "acac* → CH3C(O)CHC(CH2)O* + H*", "times": "2", "values": "as above"}, {"step": "CH3C(O)CHC(CH2)O* → CH2C(O)CHC(CH2)O* + H*", "times": "2", "values": "as above"}, {"step": "CH2C(O)CHC(CH2)O* → CH2C(O)CHC(CH)O* + H*", "times": "2", "values": "as above"}, {"step": "CH2C(O)CHC(CH)O* → CH2C(O)CHC(C)O* + H*", "times": "2", "values": "as above"}, {"step": "CH2C(O)CHC(C)O* → CH2C(O)CC(C)O* + H*", "times": "2", "values": "as above"}, {"step": "CH2C(O)CC(C)O* → CHC(O)CC(C)O* + H*", "times": "2", "values": "as above"}, {"step": "CHC(O)CC(C)O* → CC(O)CC(C)O* + H*", "times": "2", "values": "as above"}, {"step": "CC(O)CC(C)O* → CC(C)O* + CCO*", "times": "2", "values": "as above"}, {"step": "CC(C)O* → CCO* + C*", "times": "2", "values": "as above"}, {"step": "CCO* → CO* + C*", "times": "4", "rev-vdW-DF2": [0.04, 0.85, 4.3, 5.8, 6.9], "r²SCAN+rVV10": [0.06, 0.98, 2.9, 4.7, 6.0], "optB88-vdW": [0.04, 0.85, 4.3, 5.8, 6.9], "RPBE": [0.0, 0.85, 4.3, 5.9, 6.9], "bonds_at_the_saddle": "C–C 1.98 Å", "log10_prefactor": 13.3}, {"step": "MoO* → Mo(s) + O*, as at a kink, with no saddle by assumption", "values": "as above"}, {"step": "C* + O* → CO*", "times": "2", "rev-vdW-DF2": [1.35, 1.9, -6.9, -3.4, -0.9], "r²SCAN+rVV10": [1.5, 2.06, -8.6, -4.8, -2.1], "optB88-vdW": [1.36, 1.9, -6.9, -3.4, -0.9], "RPBE": [1.21, 1.83, -6.2, -2.8, -0.4], "bonds_at_the_saddle": "C–O 1.81 Å", "log10_prefactor": 13.3}, {"step": "CO* → CO(g)", "times": "6", "rev-vdW-DF2": [2.23, 2.23, -7.3, -3.2, -0.4], "r²SCAN+rVV10": [2.42, 2.42, -9.3, -4.9, -1.8], "optB88-vdW": [2.12, 2.12, -6.1, -2.3, 0.4], "RPBE": [1.59, 1.59, -0.5, 2.4, 4.4], "log10_prefactor": 16.4}, {"step": "2 H* → H2*", "times": "7", "rev-vdW-DF2": [1.09, 1.13, 1.6, 3.8, 5.3], "r²SCAN+rVV10": [1.22, 1.23, 0.1, 2.6, 4.3], "optB88-vdW": [1.1, 1.15, 1.4, 3.6, 5.1], "RPBE": [1.1, 1.13, 1.5, 3.7, 5.2], "bonds_at_the_saddle": "H–H 1.11 Å", "log10_prefactor": 13.7}, {"step": "H2* → H2(g)", "times": "7", "rev-vdW-DF2": [0.44, 0.44, 10.3, 11.0, 11.5], "r²SCAN+rVV10": [0.57, 0.57, 8.9, 9.9, 10.5], "optB88-vdW": [0.41, 0.41, 10.6, 11.3, 11.8], "RPBE": [0.27, 0.27, 12.1, 12.5, 12.8], "log10_prefactor": 14.9}]}, "by_thermodynamics": {"about": "Each reactant's most favourable overall reaction by itself or with the film, whatever its rate, among the calculated solids and this network's gases, by rev-vdW-DF2's free energy at 300 °C.", "MoO2(acac)2": {"reaction": "22 Mo(s) + MoO2(acac)2(g) → 10 Mo2C(s) + 3 MoO2(s) + 7 H2(g)", "electronic energy, and free energy at 200, 300 and 400 °C with each gas at 1 bar, in eV": {"rev-vdW-DF2": [-9.83, -14.19, -14.71, -15.26], "r²SCAN+rVV10": [-9.15, -13.51, -14.02, -14.58], "optB88-vdW": [-9.86, -14.22, -14.74, -15.29], "RPBE": [-4.79, -9.15, -9.66, -10.22]}, "agreement": "The functionals agree on the sign at 300 °C, where they differ by up to 5.08 eV, or 38% of its mean size."}, "Al(CH3)3": {"reaction": "9 Mo(s) + Al(CH3)3(g) → Mo3Al(s) + 3 Mo2C(s) + 9/2 H2(g)", "electronic energy, and free energy at 200, 300 and 400 °C with each gas at 1 bar, in eV": {"rev-vdW-DF2": [-1.52, -3.78, -4.08, -4.39], "r²SCAN+rVV10": [-1.05, -3.31, -3.6, -3.91], "optB88-vdW": [-1.21, -3.47, -3.77, -4.08], "RPBE": [-0.38, -2.64, -2.94, -3.25]}, "agreement": "The functionals agree on the sign at 300 °C, where they differ by up to 1.14 eV, or 32% of its mean size."}}, "decomposition_in_the_gas": {"method": "Single points in Gaussian bases in our DFT code, on PBE0-D3(BJ) structures, for the single steps that a search with the learned potential OrbMol-v2 found likeliest. Saddles have transition-state theory's rates, and bonds that break without one a ceiling, from rejoining at every collision. The rates are for 10 Pa of the vapour in 100 Pa of N2, and are forward ones alone, so less is lost where the products rejoin. Surfaces, chains and routes of several steps aren't counted, and can be far faster. Against 5 measured rates of silanes' and aluminium alkyls' eliminations at high pressure, the rates were off by a mean factor of 18.1 in ωB97M-V, 19.8 in PBE0-D3(BJ) and 86.0 in r²SCAN-D4. As free-energy barriers, in ωB97M-V, 8 differences between them of over 0.2 eV (0.68 on average) were 29% off, and 100% had the right sign. So ωB97M-V missed our pass mark (tenfold, with differences under 50% off and 85% right in sign). No transition metal's rate was checked, nor the slowing at low pressure. These rates aren't in the simulation.", "MoO2(acac)2": {"fastest_at_400_°C": "MoO2(acac)2 → MoO2(CH3C(O)CHC(CH2)O) + Hacac", "log10 of the calculated channels' forward rate per second at 200, 300 and 400 °C": {"ωB97M-V": [-7.6, -4.1, -1.4], "PBE0-D3(BJ)": [-6.2, -2.9, -0.6], "r²SCAN-D4": [-5.9, -2.7, -0.4], "ωB97M(2)": [-8.1, -4.5, -2.0], "CCSD(T)": [-8.0, -4.4, -1.9]}}, "Al(CH3)3": {"fastest_at_400_°C": "Al(CH3)3 → Al(CH3)2 + CH3", "log10 of a ceiling on the calculated channels' forward rate per second at 200, 300 and 400 °C": {"ωB97M-V": [-21.6, -14.8, -9.9], "PBE0-D3(BJ)": [-18.9, -12.6, -8.1], "r²SCAN-D4": [-17.6, -11.4, -7.1], "ωB97M(2)": [-21.1, -14.3, -9.6], "CCSD(T)": [-20.3, -13.7, -9.0]}}}}, "simulated_growth": {"about": "Simulated every 25 °C. Growth is the metal's atoms a nm² in the last cycle, and counts from 0.15. It's unlimited, as in chemical vapour deposition, if it's over 30 or if a dose of the precursor by itself still deposits over a quarter as much after 200 to 1,900 s of it, on the shared steps, which lack any traps or routes that this cycle's add. That deposit may then still be changing, by tenfold or more. What one reactant deposits otherwise is named at about that share, and etching is a net loss of the metal. Such rates assume an endless supply of gas. Self-limited growth needn't be saturated, since the cycle may clear the residues that stop a reactant by itself. A window is where growth is self-limited, the metal's share of the deposit is within 9 at.% of the film's, the precursor doesn't go on depositing with its residues, and no foreign solid is named. One is named only if it's favoured at the end of every dose (in unlimited growth, of the precursor's), among the elements and the incomplete set of compounds, nearly all binary, that were calculated. The face also has to hold over one atom a nm² of each of its foreign elements, even if only in whole ligands, so a solid may be favoured within a window too. Of several, the one that gains most for each of its atoms is named, though another may be more stable. All four functionals put every checked deposition from a halide, a carbonyl or RuO4 too far uphill, by about half of its enthalpy's mean size, so a lack of growth, or etching, may be false even where they agree.", "doubt": "In the model all sites are alike, and each fragment and top has the best place that was found, so on this face every site can act as the step's edge, and the terraces have no paths of their own. As the precursor lands, a ligand already lets go of much of its hold on the metal, so its binding includes that, and its first barriers aren't those of the whole molecule. Whether a search finds such a form is partly chance, and can make similar precursors' binding differ by over 2 eV. The precursor's carbon has no sink in the model's main runs, so any that stays shuts the face, and limits the growth by assumption. A lack of deposition by the precursor alone, or a window's upper end, is therefore no sign that it's stable. In the other limit, if its carbon can also become graphite with no barrier, which may be too easy, the precursor alone first goes on depositing at 500 °C in rev-vdW-DF2. Only bare C atoms and chains become graphite, so any other fragments can jam the face, and delay that by over 100 K. Near or below the simulated amounts of C*, DFT's layers rebuild the face or react, so their saturation is unsure, and a real face may go on reacting.", "rev-vdW-DF2": {"outcomes": {"50 to 475 °C": "no growth of Mo, with solid C favoured", "500 to 525 °C": "no growth of Mo, with solid C favoured; the co-reactant by itself, from the clean face, goes on depositing its own metal", "550 to 650 °C": "the cycles deposit an excess of the co-reactant's metal, with solid C favoured; the co-reactant by itself, from the clean face, goes on depositing its own metal"}, "°C": [100, 150, 200, 250, 300, 350, 400], "Mo in a cycle": [0, 0, 0, 0, 0, 0, 0], "Al in a cycle": [0, 0, 0, 0, 0, 0, 0.03], "Mo from the precursor alone, with no sink for its carbon": [0, 0, 0, 0, 0.022, 0, 0], "Mo from the precursor alone, if its residues can form solids, and its carbon graphite, with no barrier": [0, 0, 0, 0, 0, 0, 0], "still_changing_in_the_last_cycle": "400 and 450 to 650 °C", "C left in broken ligands by its first dose": [9.3, 8.4, 9.2]}, "r²SCAN+rVV10": {"outcomes": {"50 to 175 °C": "no growth of Mo, with solid C favoured", "200 to 300 °C": "no growth of Mo, with solid Al2O3 favoured", "325 to 450 °C": "no growth of Mo, with solid C favoured", "475 to 500 °C": "no growth of Mo, with solid C favoured; the co-reactant by itself, from the clean face, goes on depositing its own metal", "525 to 650 °C": "the cycles deposit an excess of the co-reactant's metal, with solid C favoured; the co-reactant by itself, from the clean face, goes on depositing its own metal"}, "°C": [100, 150, 200, 250, 300, 350, 400], "Mo in a cycle": [0, 0, 0, 0, 0, 0, 0], "Al in a cycle": [0, 0, 0, 0, 0, 0, 0.079], "Mo from the precursor alone, with no sink for its carbon": [0, 0, 0, 0, 0, 0.015, 0], "Mo from the precursor alone, if its residues can form solids, and its carbon graphite, with no barrier": [0, 0.0065, 0.0052, 0, 0, 0, 0], "still_changing_in_the_last_cycle": "375 and 425 to 650 °C", "C left in broken ligands by its first dose": [10, 8.7]}, "optB88-vdW": {"outcomes": {"50 to 225 °C": "no growth of Mo, with solid C favoured", "250 °C": "no growth of Mo, with solid Al2O3 favoured", "275 to 450 °C": "no growth of Mo, with solid C favoured", "475 °C": "no growth of Mo, with solid C favoured; the co-reactant by itself, from the clean face, goes on depositing its own metal", "500 to 650 °C": "the cycles deposit an excess of the co-reactant's metal, with solid C favoured; the co-reactant by itself, from the clean face, goes on depositing its own metal"}, "°C": [100, 150, 200, 250, 300, 350, 400], "Mo in a cycle": [0, 0, 0, 0, 0, 0, 0], "Al in a cycle": [0, 0, 0, 0, 0, 0, 0.038], "Mo from the precursor alone, with no sink for its carbon": [0, 0, 0, 0, 0.019, 0, 0], "Mo from the precursor alone, if its residues can form solids, and its carbon graphite, with no barrier": [0, 0, 0, 0, 0, 0, 0], "still_changing_in_the_last_cycle": "400 and 475 to 650 °C", "C left in broken ligands by its first dose": [8.2, 8.5], "at_400_°C_where_the_cycles_give_no_growth": {"left_on_each_nm2": {"Al(CH3)*": 5.8, "AlO*": 1.5}}}, "RPBE": {"outcomes": {"50 to 200 °C": "no growth of Mo, with solid C favoured", "225 to 250 °C": "no growth of Mo, with solid Al2O3 favoured", "275 to 350 °C": "no growth of Mo, with solid C favoured", "375 to 400 °C": "no growth of Mo, with solid C favoured; the co-reactant by itself, from the clean face, goes on depositing its own metal", "425 to 650 °C": "the cycles deposit an excess of the co-reactant's metal, with solid C favoured; the co-reactant by itself, from the clean face, goes on depositing its own metal"}, "°C": [100, 150, 200, 250, 300, 350, 400], "Mo in a cycle": [0, 0, 0, 0, 0, 0, 0], "Al in a cycle": [0, 0, 0, 0, 0, 0.14, 0.59], "Mo from the precursor alone, with no sink for its carbon": [0, 0, 0, 0, 0, 0.016, 0], "Mo from the precursor alone, if its residues can form solids, and its carbon graphite, with no barrier": [0, 0, -0.0098, 0, 0, 0, 0.12], "atoms from Al(CH3)3 alone, in one dose after a long exposure of the clean face": [0, 0, 0, 0, 0.025, 0.092, 0.3], "still_changing_in_the_last_cycle": "350 to 650 °C", "C left in broken ligands by its first dose": [8.9, 10, 9.9, 9.8, 7.7, 6.1], "at_400_°C_where_the_cycles_give_no_growth": {"left_on_each_nm2": {"Al(CH3)*": 3.0, "AlO*": 2.9}}}, "rev-vdW-DF2, if every adsorbate crowds every other": {"50 to 650 °C": "no growth of Mo, with solid C favoured"}}, "one_simulated_cycle": {"about": "Cycle 100 of rev-vdW-DF2's simulation at 400 °C, on each nm². Only the largest amounts are given.", "doses": [{"dose": "MoO2(acac)2", "gases_given_off_less_taken_up": {}, "left_after_its_purge": {"Al*": 16, "C2*": 8.3, "Al(CH3)*": 6.8, "AlO*": 0.85, "C*": 0.17}}, {"dose": "Al(CH3)3", "gases_given_off_less_taken_up": {"CH3(g)": 0.084, "Al(CH3)3(g)": -0.03}, "left_after_its_purge": {"Al*": 16, "C2*": 8.3, "Al(CH3)*": 6.8, "AlO*": 0.85, "C*": 0.17}}]}, "simulated_window_up_to_400_°C": {"rev-vdW-DF2": "none", "r²SCAN+rVV10": "none", "optB88-vdW": "none", "RPBE": "none", "agreement": "No functional has one.", "rev-vdW-DF2, if every adsorbate crowds every other": "none"}}